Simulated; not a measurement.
{"material": "amorphous Si₃₄Se₆₆", "family": "infrared chalcogenide glasses", "design": {"base": "Se", "second": "Si", "second_percent": 34, "third": null, "third_percent": 0, "fourth": null, "fourth_percent": 0}, "nominal_atomic_percent": {"Se": 66.0, "Si": 34.0}, "method": "A learned potential (a NEP) cooled 6 melts of about 100 atoms (starting temperature 1200 K) at 0.7 K/ps, under 0.3 GPa, and another, PET-MAD, annealed them. r²SCAN+rVV10 then relaxed each glass's atoms and volume at 0 K. The melts were cooled under a load, which was chosen to bring six trial glasses near their measured densities. So fast a quench leaves more disorder than a real glass has, and the composition may really crystallise or unmix. VASP then calculated the cells in r²SCAN+rVV10 at one k-point, without spin. A cell counts as relaxed if no force is over 0.15 eV/Å. A learned potential proposes how the ions follow a strain or a field, and directions in which it slides are pinned. That can leave one cell's modulus a fifth too high. The moduli are Voigt's averages, an upper bound. Neighbours are counted within 0.4 Å of the sum of their covalent radii but not across four-membered rings, and their means are over the atoms. The mean bond length averages each kind of bond's median. The formation energy is from the elements' crystals and molecules, whose runs had their own cutoff and k-meshes, with no correction. The electrons' responses are plain r²SCAN's. The spectrum is of independent electrons on a finer mesh, with the empty bands raised by HSE06's shift. Tauc's line is fitted where α is 100,000 to 400,000 per cm. The index is at 1550 nm, from that spectrum alone. The index leaves out the defects' absorption, below the Tauc gap or under 0.25 eV in r²SCAN. A nearly gapless cell's index can be a fifth from the others'.", "check_against_measurements": {"summary": "Against measurements on chalcogenide films and glasses, this method's mean error, and its root-mean-square error in a change, were: density 3% low and 4% (32 cases, and 1 with no value); Young's modulus 14% low and 20% (32 cases); index 7% high and 11% (18 cases); dielectric constant κ 4% high and 24% (8 cases, and 2 with no value); Tauc gap 22% low and 29% (27 cases). Over amorphous materials of all sorts, they were 1% high and 2% for 50 bond lengths, and 1% high and 13% for 53 coordination numbers. Between like materials the Tauc gap did no better than predicting no change. There were too few cases to judge dielectric constant κ. No formation energy or thermal conductivity was compared.", "properties": {"density": {"bar": "met", "least_change_taken_as_resolved": "10%"}, "Young's modulus": {"bar": "missed, with an error in a change of 20%, against a bar of 13% and 44% for predicting no change", "least_change_taken_as_resolved": "22%"}, "refractive index": {"bar": "missed, with an error in a change of 11%, against a bar of 3.5% and 22% for predicting no change", "least_change_taken_as_resolved": "13%"}, "mean bond length": {"bar": "missed, with an error in a change of 2.7% among films, against a bar of 2% and 22% for predicting no change", "least_change_taken_as_resolved": "4%"}, "mean coordination number": {"bar": "missed, with an error in a change of 13% (15% among films), against a bar of 10% and 69% for predicting no change", "least_change_taken_as_resolved": "17%"}}, "failed": {"Tauc gap, between like materials": "an error in a change of 29%, against a bar of 9% and 24% for predicting no change"}}, "remarks": ["Tauc's line is fitted to the cells' mean r²SCAN spectrum of independent electrons, raised by that much, where α is 100,000 to 400,000 cm⁻¹."], "density_g_per_cm3": {"mean": 3.226, "standard_error": 0.037, "cells": 6}, "youngs_modulus_gpa": {"mean": 12.887, "standard_error": 0.788, "cells": 5}, "refractive_index": {"mean": 2.099, "standard_error": 0.021, "cells": 4}, "static_dielectric_constant": {"mean": 5.741, "standard_error": 0.087, "cells": 4}, "tauc_gap_ev": {"mean": 2.58, "standard_error": 0.041, "cells": 4}, "mean_coordination": {"mean": 2.683, "standard_error": 0.003, "cells": 6}, "mean_bond_length_angstrom": {"mean": 2.293, "standard_error": 0.001, "cells": 6}, "formation_energy_ev_per_atom": {"mean": -0.39, "standard_error": 0.005, "cells": 6}, "reuss_lower_bound_on_youngs_modulus_gpa": 9.288, "neighbours": {"Se": {"Se": {"number": 0.04, "median_distance_angstrom": 2.371}, "Si": {"number": 1.965, "median_distance_angstrom": 2.29}}, "Si": {"Se": {"number": 3.814, "median_distance_angstrom": 2.29}, "Si": {"number": 0.186, "median_distance_angstrom": 2.362}}}, "spectrum": {"note": "Near and below the gap it includes the defect states that so fast a quench leaves.", "photon_energy_ev": [1.6, 2.1, 2.6, 3.1, 3.6, 4.1, 4.6, 5.1, 5.6], "epsilon_2": [0.001, 0.009, 0.15, 0.599, 1.472, 2.643, 3.692, 4.582, 5.776]}, "notes_on_the_results": {"remarks": ["Cell 1 gave no elastic constants. They came out unstable, which this method's noise can cause.", "HSE06's highest filled and lowest empty levels at Γ, which may be a defect's, lie 1.65, 2.38, 2.55, 2.06 eV apart in the cells. It puts the six levels on each side of the gap 0.60 eV further apart, on average, than r²SCAN does.", "The cells' own indices are 2.065, 2.105, 2.154, 2.069, and those cells' mean density is 3.221 g/cm³."]}, "run_times": ["melt and quench on a learned NEP in LAMMPS, and an anneal on PET-MAD-S 1.6, 6 runs (100 atoms): 1,367 to 1,681 s each on 4 vCPUs (AMD EPYC).", "r²SCAN+rVV10 relaxation in VASP, 6 runs (100 atoms): 370 to 2,430 s each on 16 vCPUs (AMD EPYC).", "r²SCAN response to a field in VASP, 4 runs (100 atoms): 1,634 to 2,704 s each on 16 vCPUs (AMD EPYC).", "r²SCAN+rVV10 force constants in VASP, 4 runs (100 atoms): 497 to 1,230 s each on 16 vCPUs (AMD EPYC, Intel Xeon).", "r²SCAN+rVV10 elastic constants in VASP, with no result: 2,352 s on 16 vCPUs (Intel Xeon).", "HSE06 levels in VASP, 4 runs (100 atoms): 135 to 202 s each on 16 vCPUs (AMD EPYC, Intel Xeon).", "r²SCAN optical spectrum in VASP, 4 runs (100 atoms): 536 to 813 s each on 16 vCPUs (AMD EPYC).", "r²SCAN+rVV10 elastic constants in VASP, 5 runs (100 atoms): 710 to 1,580 s each on 16 vCPUs (AMD EPYC, Intel Xeon)."]}